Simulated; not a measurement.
{"formula": "ZnIn2Te4", "space_group": "I-4", "property": "an insulator's quasiparticle gap, as photoemission measures it", "method": {"name": "G₀W₀, starting from the crystal as relaxed in r²SCAN+rVV10", "program": "dft", "settings": {"start": "PBE"}, "as_run": ["G₀W₀ from PBE, by the DFT code, on the structure that r²SCAN+rVV10 relaxed in the DFT code, with the screening's full dependence on frequency and without spin–orbit coupling or phonons."], "by_quantity": ["band gap, least direct gap: G₀W₀ from PBE"], "in_general": "One step of many-body perturbation theory corrects a starting functional's band edges for screened exchange and correlation. Excitons, phonons and spin–orbit coupling, which usually lower absorption edges, are left out. Started from r²SCAN it averaged 0.1 eV above 24 simple solids' measured gaps, and started from HSE06 0.3, scattering by 0.2. From r²SCAN, shallow filled d levels left gaps too narrow, by 1.4 eV in CuCl and 0.5 in ZnO, probably partly because our basis is incomplete. The DFT code calculates the quasiparticle levels. Our own scripts extrapolate them in plane waves and k-points, interpolate the corrections onto the crystal's denser bands, and for heavy atoms may estimate spin–orbit coupling from its effect in r²SCAN.", "caveats": ["One step of GW depends on its start. From PBE it usually leaves gaps too narrow, most with shallow filled d levels, or where it more than doubles PBE's gap."]}, "notes": ["G₀W₀ from PBE, by the DFT code, on the structure that r²SCAN+rVV10 relaxed in the DFT code, with the screening's full dependence on frequency and without spin–orbit coupling or phonons."], "structure": {"cell": {"a": 6.157, "c": 12.335}, "sites": [["Zn", "2a", 0, 0, 0], ["In", "2b", 0, 0, 0.5], ["In", "2c", 0, 0.5, 0.25], ["Te", "8g", 0.2134, 0.2648, 0.8676]], "relaxed_in": "r²SCAN+rVV10", "starting_structure": "a calculated one from the Materials Project"}, "values": {"band_gap_by_G₀W₀_from_PBE_in_eV": 1.72, "least_direct_gap_by_G₀W₀_from_PBE_in_eV": 1.72, "excess_of_the_least_direct_gap_over_the_band_gap_by_G₀W₀_from_PBE_in_eV": 0}, "notes_on_the_results": {"notes": ["Band gap by G₀W₀: 1.72 eV, direct, at Γ.", "In PBE, G₀W₀'s two edge states lie 0.98 eV apart. With bare exact exchange in place of PBE's exchange and correlation they would lie 6.2 eV apart, so screening takes back 4.5 eV. The quasiparticles' weights Z are 0.75 at the top and 0.77 at the bottom.", "Convergence: 64 k-points, with the screening and the empty bands cut off at 100 eV, give an unconverged 1.68 eV. Extrapolating the mesh, from 32 and 64 points, changes that by +0.03 eV. Extrapolating the basis, by runs with harder PAW files and cutoffs of up to 260 eV on a coarser mesh, and by a remainder that is fitted to higher cutoffs in small cells, changes it by +0.01 eV. The numerical error is about ±0.06 eV, mostly from the basis.", "Spin–orbit coupling narrows r²SCAN's gap by 0.27 eV."], "on_the_method": {"caveats": ["The numerical error is about ±0.06 eV, mostly from the basis."], "uncertainty_of_the_calculation": {"band gap": "0.06 eV"}}}, "run_times": {"this_calculation": ["G₀W₀@PBE quasiparticle energies with their ground state, 3 runs (7 atoms): from 3.8 min (4 k-points, 2,289 bands, 260 eV screening cutoff) to 7.0 min (4×4×4 k-mesh, 582 bands, 100 eV screening cutoff) on 16 vCPUs (AMD EPYC), summing to 17 min.", "G₀W₀@PBE quasiparticle energies with their ground state, 3 runs (7 atoms, 4 k-points): from 23 s (582 bands, 100 eV screening cutoff) to 2.4 min (1,188 bands, 165 eV screening cutoff) on 4 vCPUs (AMD EPYC), summing to 3.5 min.", "r²SCAN+rVV10 single point with band energies (7 atoms, 36 k-points, bands at 11 k-points): 5 s on 4 vCPUs (AMD EPYC 9R45).", "r²SCAN single point, 2 runs (7 atoms): 5 s (36 k-points) and 62 s (200 k-points) on 4 vCPUs.", "r²SCAN single point with band energies, 2 runs (7 atoms, 36 k-points): 14 s (bands at 18 k-points) and 30 s (bands at 62 k-points) on 4 vCPUs.", "r²SCAN+SOC single point with band energies (7 atoms, 36 k-points, with a search for the band edges over many further k-points): 6 s on 16 vCPUs (AMD EPYC).", "Together these used 4.9 vCPU-hours."]}}